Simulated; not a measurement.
{"formula": "W3B2", "space_group": "P4/mbm", "property": "orbital make-up of the electronic states", "method": {"name": "r²SCAN, with Löwdin's projections of the states", "program": "our DFT code", "known_error": "In our tests on 61 crystals, our DFT code and VASP agreed within 0.05 eV on a centre and 1 point on a share nine times in ten, but another choice of orbitals often changes a share by 10 to 60% of itself, and typically moves a centre by 0.1 eV, or by 0.3 for an early metal's d and 0.7 for a metal's p."}, "notes": ["Our DFT code projects the states on free atoms' orbitals, made orthogonal by Löwdin's method, and our own script averages over energy, so counts and shares are approximate.", "A shell's centre is the mean energy of the middle 80% of its filled states, over all its element's atoms, and its marks are the means around their 10% and 90% points. Its count includes its share of the bonds, so a formally empty shell has one too.", "Energies are from the Fermi level, and states are counted down to −17 eV. A shell may have gaps between its marks, so its centre is a mean and needn't be a level. Weight in a distant band can pull a mark far out, and the centre too.", "Densities of states are of both spins, and are converged to about 5%, except beside narrow peaks and in dips. Those at the Fermi level are averaged over about 0.1 eV, so beside a steep edge they take in its tail.", "The rest of the states lies in shells that aren't named, such as most elements' outer s, or in no orbital, as between the atoms. Most metals' empty p shells aren't projected on, so their neighbours' counts and shares take in part of that weight.", "These states are calculated without spin–orbit coupling, which would split W 5d."], "structure": {"cell": {"a": 6.029, "c": 3.158}, "sites": [["W", "2a", 0, 0, 0], ["W", "4h", 0.1688, 0.6688, 0.5], ["B", "4g", 0.3828, 0.8828, 0]], "relaxed_in": "r²SCAN", "starting_structure": "a calculated one, made by putting other elements into a structure from the Materials Project or the Crystallography Open Database and relaxing it with the learned potential PET-OMat"}, "values": {"filled_shells": {"W 5d": {"electrons_per_atom": 4.9, "centre_eV": -4.16, "lower_mark_eV": -7.9, "upper_mark_eV": -1.0}, "B 2p": {"electrons_per_atom": 2.6, "centre_eV": -5.38, "lower_mark_eV": -9.0, "upper_mark_eV": -2.6}}, "states_at_the_fermi_level_per_eV_per_atom": 0.4, "mean_states_per_eV_per_atom_in_ranges_from_the_fermi_level": {"−1.5 to 0 eV": 0.32, "−0.3 to 0 eV": 0.36, "0 to 0.3 eV": 0.44, "0 to 1.5 eV": 0.5}, "shares_at_the_fermi_level_percent": {"W 5d": 86, "B 2p": 10, "the rest": 5}, "states_at_the_fermi_level_per_eV_per_atom_of_its_element": {"W 5d": 0.57, "B 2p": 0.097}}, "ground_state": {"method": "r²SCAN", "program": "our DFT code", "energy_above_hull_meV_per_atom": 34, "magnetic_order": "none"}, "notes_on_the_results": {"notes": ["Within 1.5 eV of the Fermi level the density of states, per eV and atom and averaged over about 0.1 eV, is highest (0.59) at +0.70 eV. Within 1.5 eV of the Fermi level it is lowest (0.20) at −1.20 eV."]}, "run_times": {"this_property": ["Our DFT code, r²SCAN single point with density of states (10 atoms, 396 k-points, 2,541-point k-mesh for the density of states): 10 s on 16 vCPUs (AMD EPYC)."]}}